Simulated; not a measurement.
{"material": "amorphous Mg₀.₆Lu₀.₄O₁.₂ on 4H-SiC", "family": "amorphous insulators on GaN and silicon carbide", "design": {"channel": "4H-SiC", "host": "Mg", "guest": "Lu", "share": 0.4, "nitrogen": 0}, "what": "one periodic stack of amorphous Mg₀.₆Lu₀.₄O₁.₂ and 4H-SiC(0001), with two interfaces", "formula": "Lu20Mg30C120H24O72Si120", "method": "Quenched from the melt with the learned potential PET-MAD, and partly relaxed in r²SCAN with the channel's inner planes held. The barriers use this stack's line-up, HSE06 edges for the channel, and dielectric-dependent PBE0 edges for the vibrating glass. The channel is two mirrored halves, whose backs are capped with hydrogen and face each other across a gap.", "check_against_measurements": {"summary": "Barriers for holes were compared with 18 photoemission values from three groups, mostly of simple oxides on GaN. A change of insulator within one group's values was 0.63 eV off, against 1.03 eV for predicting no change, but among the metal oxides alone it was hardly better than predicting no change. Barriers for electrons failed the same check (1.6 eV off, no better than no change), and oxynitrides, the interface's own dipole and the other properties are unchecked.", "properties": {"barrier for holes": {"bar": "missed, with an error in a change of 0.63 eV, where 0.5 was allowed and predicting no change gives 1.03", "least_change_taken_as_resolved": "0.65 eV"}}, "failed": {"barrier for electrons": "an error in a change of 1.63 eV, against a bar of 0.50 and 1.60 for predicting no change"}}, "known_limit": "Against 12 measured cases on GaN and SiC, ten of this method's conduction edges were within about 0.8 eV, as often high as low. MgO's was about 3 eV too low, and that of an oxide of Al and Ti 1.5 eV too high. So a change in the barrier for electrons between insulators was no better than predicting none.", "caveats": ["By our own rule, a cell is partly crystallised if its cations' strongest Bragg peak is over half a perfect crystal's. Glassy ones have 0.15 to 0.4 of it, and some lie between.", "The hybrid's gaps of these glasses can miss those of real films by about 2 eV either way. Silica's is 9.9 eV against a measured 8.9 (Afanas'ev and Stesmans, 2000), and MgO's barriers on GaN are 2.3 eV for holes and 0.1 for electrons, against a measured 1.2 and 2.8 (Supardan and colleagues, 2019)."], "why_null": "On GaN, this method put the conduction edge about 3 eV too low for MgO, and 1.5 eV too high for an oxide of Al and Ti, so it gives no barrier for electrons for insulators like those.", "quench_ps": 13.8, "partly_crystallised": false, "strongest_bragg_peak_of_the_cations": 0.222, "barriers_ev": {"electrons": null, "holes": 2.514}, "r2scan_gap_at_one_k_point_ev": 2.401, "largest_force_left_ev_angstrom": 0.111, "structure_from_learned_potential": {"lattice_angstrom": [[9.228, 5.328, 0.0], [-9.228, 5.328, 0.0], [0.0, 0.0, 45.997]], "sites_fractional": [["Si", 0.0016, 0.5007, 0.5959], ["Si", 0.1684, 0.8359, 0.5967], ["Si", 0.0011, 0.9999, 0.5951], ["Si", 0.1685, 0.3348, 0.5949], ["Si", 0.3362, 0.6675, 0.5969], ["Si", 0.3328, 0.1672, 0.5955], ["Si", 0.5008, 0.5007, 0.5953], ["Si", 0.6673, 0.8326, 0.596], ["Si", 0.5018, 0.0001, 0.596], ["Si", 0.6683, 0.3337, 0.5951], ["Si", 0.8357, 0.6678, 0.5951], ["Si", 0.8332, 0.1666, 0.5956], ["C", 0.1688, 0.6681, 0.5832], ["C", 0.335, 0.0011, 0.5826], ["C", 0.1671, 0.1672, 0.5818], ["C", 0.3346, 0.5011, 0.582], ["C", 0.5014, 0.8335, 0.5826], ["C", 0.5008, 0.3335, 0.5822], ["C", 0.668, 0.667, 0.5821], ["C", 0.8334, 0.9999, 0.5823], ["C", 0.6676, 0.167, 0.5821], ["C", 0.8351, 0.5006, 0.5821], ["C", 0.0016, 0.8339, 0.5819], ["C", 0.0005, 0.3336, 0.5823], ["Si", 0.1671, 0.667, 0.5415], ["Si", 0.3335, 0.0, 0.5412], ["Si", 0.1667, 0.1667, 0.5408], ["Si", 0.3335, 0.5004, 0.541], ["Si", 0.5, 0.8332, 0.5412], ["Si", 0.5, 0.3332, 0.541], ["Si", 0.6668, 0.6669, 0.5409], ["Si", 0.8331, 0.9999, 0.541], ["Si", 0.6667, 0.1666, 0.5409], ["Si", 0.8337, 0.5002, 0.5409], ["Si", 0.0003, 0.8334, 0.5409], ["Si", 0.9999, 0.3334, 0.541], ["C", 0.1667, 0.5, 0.5275], ["C", 0.3333, 0.8333, 0.5275], ["C", 0.1667, 1.0, 0.5275], ["C", 0.3333, 0.3333, 0.5275], ["C", 0.5, 0.6667, 0.5275], ["C", 0.5, 0.1667, 0.5275], ["C", 0.6667, 0.5, 0.5275], ["C", 0.8333, 0.8333, 0.5275], ["C", 0.6667, 1.0, 0.5275], ["C", 0.8333, 0.3333, 0.5275], ["C", 0.0, 0.6667, 0.5275], ["C", 0.0, 0.1667, 0.5275], ["Si", 0.1667, 0.5, 0.4863], ["Si", 0.3333, 0.8333, 0.4863], ["Si", 0.1667, 1.0, 0.4863], ["Si", 0.3333, 0.3333, 0.4863], ["Si", 0.5, 0.6667, 0.4863], ["Si", 0.5, 0.1667, 0.4863], ["Si", 0.6667, 0.5, 0.4863], ["Si", 0.8333, 0.8333, 0.4863], ["Si", 0.6667, 1.0, 0.4863], ["Si", 0.8333, 0.3333, 0.4863], ["Si", 0.0, 0.6667, 0.4863], ["Si", 0.0, 0.1667, 0.4863], ["C", 0.1667, 0.6667, 0.4726], ["C", 0.3333, 0.0, 0.4726], ["C", 0.1667, 0.1667, 0.4726], ["C", 0.3333, 0.5, 0.4726], ["C", 0.5, 0.8333, 0.4726], ["C", 0.5, 0.3333, 0.4726], ["C", 0.6667, 0.6667, 0.4726], ["C", 0.8333, 0.0, 0.4726], ["C", 0.6667, 0.1667, 0.4726], ["C", 0.8333, 0.5, 0.4726], ["C", 0.0, 0.8333, 0.4726], ["C", 0.0, 0.3333, 0.4726], ["Si", 0.1667, 0.6667, 0.4316], ["Si", 0.3333, 0.0, 0.4316], ["Si", 0.1667, 0.1667, 0.4316], ["Si", 0.3333, 0.5, 0.4316], ["Si", 0.5, 0.8333, 0.4316], ["Si", 0.5, 0.3333, 0.4316], ["Si", 0.6667, 0.6667, 0.4316], ["Si", 0.8333, 0.0, 0.4316], ["Si", 0.6667, 0.1667, 0.4316], ["Si", 0.8333, 0.5, 0.4316], ["Si", 0.0, 0.8333, 0.4316], ["Si", 0.0, 0.3333, 0.4316], ["C", 1.0, 0.5, 0.418], ["C", 0.1667, 0.8333, 0.418], ["C", 0.0, 0.0, 0.418], ["C", 0.1667, 0.3333, 0.418], ["C", 0.3333, 0.6667, 0.418], ["C", 0.3333, 0.1667, 0.418], ["C", 0.5, 0.5, 0.418], ["C", 0.6667, 0.8333, 0.418], ["C", 0.5, 1.0, 0.418], ["C", 0.6667, 0.3333, 0.418], ["C", 0.8333, 0.6667, 0.418], ["C", 0.8333, 0.1667, 0.418], ["Si", 1.0, 0.5, 0.3768], ["Si", 0.1667, 0.8333, 0.3768], ["Si", 0.0, 0.0, 0.3768], ["Si", 0.1667, 0.3333, 0.3768], ["Si", 0.3333, 0.6667, 0.3768], ["Si", 0.3333, 0.1667, 0.3768], ["Si", 0.5, 0.5, 0.3768], ["Si", 0.6667, 0.8333, 0.3768], ["Si", 0.5, 1.0, 0.3768], ["Si", 0.6667, 0.3333, 0.3768], ["Si", 0.8333, 0.6667, 0.3768], ["Si", 0.8333, 0.1667, 0.3768], ["C", 0.1667, 0.6667, 0.3631], ["C", 0.3333, 0.0, 0.3631], ["C", 0.1667, 0.1667, 0.3631], ["C", 0.3333, 0.5, 0.3631], ["C", 0.5, 0.8333, 0.3631], ["C", 0.5, 0.3333, 0.3631], ["C", 0.6667, 0.6667, 0.3631], ["C", 0.8333, 0.0, 0.3631], ["C", 0.6667, 0.1667, 0.3631], ["C", 0.8333, 0.5, 0.3631], ["C", 0.0, 0.8333, 0.3631], ["C", 0.0, 0.3333, 0.3631], ["H", 0.1667, 0.6667, 0.3399], ["H", 0.3333, 0.0, 0.3399], ["H", 0.1667, 0.1667, 0.3399], ["H", 0.3333, 0.5, 0.3399], ["H", 0.5, 0.8333, 0.3399], ["H", 0.5, 0.3333, 0.3399], ["H", 0.6667, 0.6667, 0.3399], ["H", 0.8333, 0.0, 0.3399], ["H", 0.6667, 0.1667, 0.3399], ["H", 0.8333, 0.5, 0.3399], ["H", 0.0, 0.8333, 0.3399], ["H", 0.0, 0.3333, 0.3399], ["Si", 0.0029, 0.5046, 0.9987], ["Si", 0.1653, 0.836, 0.0004], ["Si", 0.9991, 0.0015, 0.001], ["Si", 0.1692, 0.339, 0.9995], ["Si", 0.3353, 0.6692, 0.0009], ["Si", 0.3279, 0.168, 0.9996], ["Si", 0.5023, 0.5026, 0.0003], ["Si", 0.6678, 0.8368, 0.9984], ["Si", 0.4974, 0.9996, 0.9997], ["Si", 0.6625, 0.3311, 0.0006], ["Si", 0.8345, 0.67, 0.0009], ["Si", 0.8348, 0.168, 0.9994], ["C", 0.1672, 0.6689, 0.0135], ["C", 0.3325, 0.0029, 0.0134], ["C", 0.165, 0.1699, 0.0138], ["C", 0.3355, 0.5027, 0.0139], ["C", 0.5015, 0.8357, 0.0135], ["C", 0.4977, 0.3333, 0.0135], ["C", 0.6675, 0.6702, 0.0134], ["C", 0.8325, 0.0014, 0.0135], ["C", 0.6662, 0.1664, 0.0133], ["C", 0.8327, 0.4999, 0.0128], ["C", 0.9999, 0.8353, 0.0145], ["C", 0.0008, 0.3368, 0.0128], ["Si", 0.1665, 0.6667, 0.0547], ["Si", 0.3332, 0.0006, 0.0546], ["Si", 0.1665, 0.1674, 0.0548], ["Si", 0.3337, 0.5003, 0.0548], ["Si", 0.5006, 0.8339, 0.0546], ["Si", 0.4994, 0.3331, 0.0548], ["Si", 0.6667, 0.6677, 0.0546], ["Si", 0.8328, 0.0001, 0.0546], ["Si", 0.6666, 0.1664, 0.0546], ["Si", 0.8334, 0.4998, 0.0545], ["Si", 0.0, 0.8337, 0.0551], ["Si", 0.0002, 0.334, 0.0543], ["C", 0.1667, 0.5, 0.0683], ["C", 0.3333, 0.8333, 0.0683], ["C", 0.1667, 1.0, 0.0683], ["C", 0.3333, 0.3333, 0.0683], ["C", 0.5, 0.6667, 0.0683], ["C", 0.5, 0.1667, 0.0683], ["C", 0.6667, 0.5, 0.0683], ["C", 0.8333, 0.8333, 0.0683], ["C", 0.6667, 1.0, 0.0683], ["C", 0.8333, 0.3333, 0.0683], ["C", 0.0, 0.6667, 0.0683], ["C", 0.0, 0.1667, 0.0683], ["Si", 0.1667, 0.5, 0.1095], ["Si", 0.3333, 0.8333, 0.1095], ["Si", 0.1667, 1.0, 0.1095], ["Si", 0.3333, 0.3333, 0.1095], ["Si", 0.5, 0.6667, 0.1095], ["Si", 0.5, 0.1667, 0.1095], ["Si", 0.6667, 0.5, 0.1095], ["Si", 0.8333, 0.8333, 0.1095], ["Si", 0.6667, 1.0, 0.1095], ["Si", 0.8333, 0.3333, 0.1095], ["Si", 0.0, 0.6667, 0.1095], ["Si", 0.0, 0.1667, 0.1095], ["C", 0.1667, 0.6667, 0.1232], ["C", 0.3333, 0.0, 0.1232], ["C", 0.1667, 0.1667, 0.1232], ["C", 0.3333, 0.5, 0.1232], ["C", 0.5, 0.8333, 0.1232], ["C", 0.5, 0.3333, 0.1232], ["C", 0.6667, 0.6667, 0.1232], ["C", 0.8333, 0.0, 0.1232], ["C", 0.6667, 0.1667, 0.1232], ["C", 0.8333, 0.5, 0.1232], ["C", 0.0, 0.8333, 0.1232], ["C", 0.0, 0.3333, 0.1232], ["Si", 0.1667, 0.6667, 0.1642], ["Si", 0.3333, 0.0, 0.1642], ["Si", 0.1667, 0.1667, 0.1642], ["Si", 0.3333, 0.5, 0.1642], ["Si", 0.5, 0.8333, 0.1642], ["Si", 0.5, 0.3333, 0.1642], ["Si", 0.6667, 0.6667, 0.1642], ["Si", 0.8333, 0.0, 0.1642], ["Si", 0.6667, 0.1667, 0.1642], ["Si", 0.8333, 0.5, 0.1642], ["Si", 0.0, 0.8333, 0.1642], ["Si", 0.0, 0.3333, 0.1642], ["C", 1.0, 0.5, 0.1778], ["C", 0.1667, 0.8333, 0.1778], ["C", 0.0, 0.0, 0.1778], ["C", 0.1667, 0.3333, 0.1778], ["C", 0.3333, 0.6667, 0.1778], ["C", 0.3333, 0.1667, 0.1778], ["C", 0.5, 0.5, 0.1778], ["C", 0.6667, 0.8333, 0.1778], ["C", 0.5, 1.0, 0.1778], ["C", 0.6667, 0.3333, 0.1778], ["C", 0.8333, 0.6667, 0.1778], ["C", 0.8333, 0.1667, 0.1778], ["Si", 1.0, 0.5, 0.219], ["Si", 0.1667, 0.8333, 0.219], ["Si", 0.0, 0.0, 0.219], ["Si", 0.1667, 0.3333, 0.219], ["Si", 0.3333, 0.6667, 0.219], ["Si", 0.3333, 0.1667, 0.219], ["Si", 0.5, 0.5, 0.219], ["Si", 0.6667, 0.8333, 0.219], ["Si", 0.5, 1.0, 0.219], ["Si", 0.6667, 0.3333, 0.219], ["Si", 0.8333, 0.6667, 0.219], ["Si", 0.8333, 0.1667, 0.219], ["C", 0.1667, 0.6667, 0.2327], ["C", 0.3333, 0.0, 0.2327], ["C", 0.1667, 0.1667, 0.2327], ["C", 0.3333, 0.5, 0.2327], ["C", 0.5, 0.8333, 0.2327], ["C", 0.5, 0.3333, 0.2327], ["C", 0.6667, 0.6667, 0.2327], ["C", 0.8333, 0.0, 0.2327], ["C", 0.6667, 0.1667, 0.2327], ["C", 0.8333, 0.5, 0.2327], ["C", 0.0, 0.8333, 0.2327], ["C", 0.0, 0.3333, 0.2327], ["H", 0.1667, 0.6667, 0.2559], ["H", 0.3333, 0.0, 0.2559], ["H", 0.1667, 0.1667, 0.2559], ["H", 0.3333, 0.5, 0.2559], ["H", 0.5, 0.8333, 0.2559], ["H", 0.5, 0.3333, 0.2559], ["H", 0.6667, 0.6667, 0.2559], ["H", 0.8333, 0.0, 0.2559], ["H", 0.6667, 0.1667, 0.2559], ["H", 0.8333, 0.5, 0.2559], ["H", 0.0, 0.8333, 0.2559], ["H", 0.0, 0.3333, 0.2559], ["O", 0.8337, 0.1671, 0.6317], ["Mg", 0.3389, 0.3434, 0.6565], ["O", 0.0287, 0.3201, 0.7446], ["Lu", 0.4593, 0.3831, 0.7723], ["O", 0.452, 0.9418, 0.8597], ["O", 0.1211, 0.7649, 0.9102], ["Mg", 0.5108, 0.6616, 0.6582], ["Lu", 0.1129, 0.5008, 0.8331], ["O", 0.8935, 0.8382, 0.8013], ["Mg", 0.8294, 0.3277, 0.6569], ["Mg", 0.0399, 0.8674, 0.7248], ["O", 0.8377, 0.6746, 0.9652], ["Lu", 0.4658, 0.7573, 0.8709], ["Lu", 0.0399, 0.1873, 0.7787], ["O", 0.3386, 0.6725, 0.9651], ["Mg", 0.2379, 0.7311, 0.7707], ["O", 0.4512, 0.3564, 0.848], ["Lu", 0.2537, 0.914, 0.8768], ["Mg", 0.1499, 0.1755, 0.9424], ["Mg", 0.7557, 0.6889, 0.7734], ["O", 0.3274, 0.1694, 0.6314], ["O", 0.1427, 0.6345, 0.6928], ["O", 0.468, 0.2009, 0.7975], ["Lu", 0.6839, 0.51, 0.9362], ["O", 0.6333, 0.9345, 0.8004], ["Lu", 0.3301, 0.0495, 0.7614], ["O", 0.431, 0.1391, 0.902], ["O", 0.1872, 0.0011, 0.8436], ["O", 0.6687, 0.8282, 0.632], ["Mg", 0.705, 0.6302, 0.8759], ["O", 0.1667, 0.1829, 0.6798], ["Mg", 0.7497, 0.8276, 0.7112], ["O", 0.5388, 0.5114, 0.9047], ["Lu", 0.991, 0.1501, 0.7134], ["O", 0.3367, 0.5902, 0.8401], ["O", 0.8361, 0.6674, 0.6311], ["O", 0.6832, 0.6647, 0.6809], ["O", 0.0061, 0.8501, 0.6822], ["O", 0.8381, 0.1718, 0.9636], ["O", 0.6164, 0.5329, 0.801], ["O", 0.6588, 0.2189, 0.8424], ["O", 0.2913, 0.8999, 0.7971], ["O", 0.512, 0.505, 0.9646], ["O", 0.6539, 0.3214, 0.9641], ["O", 0.9917, 0.3125, 0.8048], ["Mg", 0.8373, 0.3355, 0.9466], ["Mg", 0.3133, 0.1885, 0.8252], ["Lu", 0.6897, 0.5129, 0.7148], ["O", 0.139, 0.0859, 0.7384], ["Mg", 0.9424, 0.409, 0.7729], ["O", 0.6653, 0.1689, 0.685], ["Mg", 0.6428, 0.3888, 0.8306], ["O", 0.7965, 0.9875, 0.7399], ["Lu", 0.0687, 0.7979, 0.8167], ["O", 0.9861, 0.3158, 0.6818], ["O", 0.1203, 0.7034, 0.8526], ["O", 0.0066, 0.5096, 0.9624], ["O", 0.0237, 0.4011, 0.8749], ["O", 0.3241, 0.024, 0.6885], ["O", 0.1648, 0.8435, 0.6321], ["O", 0.5007, 0.019, 0.7434], ["Lu", 0.0116, 0.6781, 0.6622], ["Mg", 0.4639, 0.1431, 0.9447], ["O", 0.8013, 0.5492, 0.8524], ["O", 0.1697, 0.3342, 0.6308], ["Mg", 0.6314, 0.2073, 0.727], ["O", 0.1902, 0.839, 0.7414], ["O", 0.489, 0.9961, 0.9639], ["O", 0.9999, 0.4975, 0.632], ["O", 0.4729, 0.2616, 0.737], ["Lu", 0.9449, 0.5592, 0.8847], ["Mg", 0.3157, 0.1956, 0.7073], ["Mg", 0.0043, 0.166, 0.6525], ["O", 0.2477, 0.3139, 0.908], ["Mg", 0.511, 0.8527, 0.9404], ["O", 0.8396, 0.7239, 0.7347], ["O", 0.3872, 0.7281, 0.7461], ["O", 0.5024, 0.5009, 0.631], ["Mg", 0.9607, 0.4417, 0.7113], ["O", 0.5516, 0.5648, 0.7426], ["O", 0.9854, 0.0666, 0.9128], ["Lu", 0.9931, 0.8361, 0.9355], ["O", 0.6351, 0.731, 0.8519], ["O", 0.344, 0.6623, 0.6323], ["Mg", 0.0598, 0.2515, 0.8909], ["O", 0.3707, 0.6954, 0.9121], ["O", 0.9987, 0.0016, 0.9654], ["Mg", 0.6677, 0.5019, 0.6534], ["O", 0.6693, 0.8477, 0.9627], ["Lu", 0.5203, 0.0375, 0.8168], ["Mg", 0.7443, 0.8622, 0.8204], ["Mg", 0.1631, 0.0065, 0.6582], ["O", 0.2513, 0.2703, 0.793], ["O", 0.1553, 0.8305, 0.9651], ["O", 0.8299, 0.4888, 0.6815], ["Mg", 0.5965, 0.913, 0.7578], ["O", 0.6494, 0.9902, 0.9096], ["O", 0.0628, 0.6015, 0.7929], ["Lu", 0.3428, 0.8441, 0.7099], ["O", 0.8027, 0.3957, 0.7403], ["O", 0.3515, 0.5048, 0.6829], ["Mg", 0.4305, 0.6146, 0.7189], ["O", 0.6725, 0.3364, 0.6311], ["O", 0.8491, 0.995, 0.6801], ["Mg", 0.8128, 0.0143, 0.9368], ["O", 0.1832, 0.3489, 0.964], ["O", 0.318, 0.1678, 0.9637], ["O", 0.8384, 0.6747, 0.9075], ["O", 0.7656, 0.3685, 0.9103], ["O", 0.5116, 0.0052, 0.6316], ["O", 0.5048, 0.3476, 0.6805], ["Lu", 0.6332, 0.1567, 0.8861], ["Mg", 0.4102, 0.314, 0.8888], ["Lu", 0.6599, 0.988, 0.6633], ["O", 0.0017, 0.0004, 0.6307], ["Lu", 0.3608, 0.5077, 0.9336], ["O", 0.5241, 0.8089, 0.6914], ["Mg", 0.8432, 0.8337, 0.6553], ["Lu", 0.1792, 0.5034, 0.6618], ["Mg", 0.1852, 0.6877, 0.943], ["Mg", 0.4855, 0.5419, 0.8318], ["Lu", 0.493, 0.1625, 0.6596]]}, "structure_after_r2scan": {"lattice_angstrom": [[9.228, 5.328, 0.0], [-9.228, 5.328, 0.0], [0.0, 0.0, 45.997]], "sites_fractional": [["Si", 0.0016, 0.4989, 0.5959], ["Si", 0.1681, 0.834, 0.5967], ["Si", 0.0008, 0.9979, 0.595], ["Si", 0.1686, 0.333, 0.5949], ["Si", 0.3362, 0.6658, 0.5969], ["Si", 0.3326, 0.1653, 0.5955], ["Si", 0.5006, 0.4989, 0.5953], ["Si", 0.6671, 0.8308, 0.5959], ["Si", 0.5017, 0.9982, 0.5959], ["Si", 0.668, 0.3319, 0.5952], ["Si", 0.8352, 0.6658, 0.5952], ["Si", 0.8329, 0.1645, 0.5956], ["C", 0.1688, 0.6666, 0.5832], ["C", 0.3349, 0.9994, 0.5826], ["C", 0.167, 0.1656, 0.5818], ["C", 0.3347, 0.4996, 0.582], ["C", 0.5012, 0.832, 0.5826], ["C", 0.5006, 0.332, 0.5822], ["C", 0.6678, 0.6655, 0.5821], ["C", 0.8333, 0.9983, 0.5823], ["C", 0.6675, 0.1655, 0.582], ["C", 0.8349, 0.499, 0.5822], ["C", 0.0012, 0.8322, 0.5819], ["C", 0.0004, 0.332, 0.5823], ["Si", 0.1671, 0.6667, 0.5416], ["Si", 0.3335, 0.9997, 0.5414], ["Si", 0.1667, 0.1664, 0.5409], ["Si", 0.3335, 0.5001, 0.5411], ["Si", 0.5, 0.8329, 0.5413], ["Si", 0.4999, 0.3329, 0.5411], ["Si", 0.6668, 0.6666, 0.5411], ["Si", 0.833, 0.9995, 0.5411], ["Si", 0.6667, 0.1664, 0.541], ["Si", 0.8337, 0.4999, 0.541], ["Si", 0.0002, 0.833, 0.541], ["Si", 0.9999, 0.3331, 0.5411], ["C", 0.1667, 0.5, 0.5275], ["C", 0.3333, 0.8333, 0.5275], ["C", 0.1667, 1.0, 0.5275], ["C", 0.3333, 0.3333, 0.5275], ["C", 0.5, 0.6667, 0.5275], ["C", 0.5, 0.1667, 0.5275], ["C", 0.6667, 0.5, 0.5275], ["C", 0.8333, 0.8333, 0.5275], ["C", 0.6667, 1.0, 0.5275], ["C", 0.8333, 0.3333, 0.5275], ["C", 0.0, 0.6667, 0.5275], ["C", 0.0, 0.1667, 0.5275], ["Si", 0.1667, 0.5, 0.4863], ["Si", 0.3333, 0.8333, 0.4863], ["Si", 0.1667, 1.0, 0.4863], ["Si", 0.3333, 0.3333, 0.4863], ["Si", 0.5, 0.6667, 0.4863], ["Si", 0.5, 0.1667, 0.4863], ["Si", 0.6667, 0.5, 0.4863], ["Si", 0.8333, 0.8333, 0.4863], ["Si", 0.6667, 1.0, 0.4863], ["Si", 0.8333, 0.3333, 0.4863], ["Si", 0.0, 0.6667, 0.4863], ["Si", 0.0, 0.1667, 0.4863], ["C", 0.1667, 0.6667, 0.4726], ["C", 0.3333, 0.0, 0.4726], ["C", 0.1667, 0.1667, 0.4726], ["C", 0.3333, 0.5, 0.4726], ["C", 0.5, 0.8333, 0.4726], ["C", 0.5, 0.3333, 0.4726], ["C", 0.6667, 0.6667, 0.4726], ["C", 0.8333, 0.0, 0.4726], ["C", 0.6667, 0.1667, 0.4726], ["C", 0.8333, 0.5, 0.4726], ["C", 0.0, 0.8333, 0.4726], ["C", 0.0, 0.3333, 0.4726], ["Si", 0.1667, 0.6667, 0.4316], ["Si", 0.3333, 0.0, 0.4316], ["Si", 0.1667, 0.1667, 0.4316], ["Si", 0.3333, 0.5, 0.4316], ["Si", 0.5, 0.8333, 0.4316], ["Si", 0.5, 0.3333, 0.4316], ["Si", 0.6667, 0.6667, 0.4316], ["Si", 0.8333, 0.0, 0.4316], ["Si", 0.6667, 0.1667, 0.4316], ["Si", 0.8333, 0.5, 0.4316], ["Si", 0.0, 0.8333, 0.4316], ["Si", 0.0, 0.3333, 0.4316], ["C", 1.0, 0.5, 0.418], ["C", 0.1667, 0.8333, 0.418], ["C", 0.0, 0.0, 0.418], ["C", 0.1667, 0.3333, 0.418], ["C", 0.3333, 0.6667, 0.418], ["C", 0.3333, 0.1667, 0.418], ["C", 0.5, 0.5, 0.418], ["C", 0.6667, 0.8333, 0.418], ["C", 0.5, 1.0, 0.418], ["C", 0.6667, 0.3333, 0.418], ["C", 0.8333, 0.6667, 0.418], ["C", 0.8333, 0.1667, 0.418], ["Si", 1.0, 0.5, 0.3768], ["Si", 0.1667, 0.8333, 0.3768], ["Si", 0.0, 0.0, 0.3768], ["Si", 0.1667, 0.3333, 0.3768], ["Si", 0.3333, 0.6667, 0.3768], ["Si", 0.3333, 0.1667, 0.3768], ["Si", 0.5, 0.5, 0.3768], ["Si", 0.6667, 0.8333, 0.3768], ["Si", 0.5, 1.0, 0.3768], ["Si", 0.6667, 0.3333, 0.3768], ["Si", 0.8333, 0.6667, 0.3768], ["Si", 0.8333, 0.1667, 0.3768], ["C", 0.1667, 0.6667, 0.3631], ["C", 0.3333, 0.0, 0.3631], ["C", 0.1667, 0.1667, 0.3631], ["C", 0.3333, 0.5, 0.3631], ["C", 0.5, 0.8333, 0.3631], ["C", 0.5, 0.3333, 0.3631], ["C", 0.6667, 0.6667, 0.3631], ["C", 0.8333, 0.0, 0.3631], ["C", 0.6667, 0.1667, 0.3631], ["C", 0.8333, 0.5, 0.3631], ["C", 0.0, 0.8333, 0.3631], ["C", 0.0, 0.3333, 0.3631], ["H", 0.1667, 0.6667, 0.3399], ["H", 0.3333, 0.0, 0.3399], ["H", 0.1667, 0.1667, 0.3399], ["H", 0.3333, 0.5, 0.3399], ["H", 0.5, 0.8333, 0.3399], ["H", 0.5, 0.3333, 0.3399], ["H", 0.6667, 0.6667, 0.3399], ["H", 0.8333, 0.0, 0.3399], ["H", 0.6667, 0.1667, 0.3399], ["H", 0.8333, 0.5, 0.3399], ["H", 0.0, 0.8333, 0.3399], ["H", 0.0, 0.3333, 0.3399], ["Si", 0.9996, 0.502, 0.9991], ["Si", 0.1637, 0.8358, 0.0004], ["Si", 0.9973, 0.0, 0.0014], ["Si", 0.1674, 0.337, 0.9996], ["Si", 0.3333, 0.6674, 0.0002], ["Si", 0.3271, 0.1668, 0.9997], ["Si", 0.501, 0.5013, 0.0004], ["Si", 0.6661, 0.8348, 0.9987], ["Si", 0.4961, 0.9974, 0.9997], ["Si", 0.661, 0.3292, 0.0009], ["Si", 0.8328, 0.6689, 0.0008], ["Si", 0.8341, 0.1662, 0.9999], ["C", 0.1656, 0.6679, 0.0131], ["C", 0.3317, 0.0018, 0.0134], ["C", 0.164, 0.1685, 0.0138], ["C", 0.3341, 0.5016, 0.0136], ["C", 0.4994, 0.8334, 0.0133], ["C", 0.4967, 0.3323, 0.0136], ["C", 0.6662, 0.6687, 0.0135], ["C", 0.831, 0.9997, 0.0138], ["C", 0.6651, 0.1647, 0.0133], ["C", 0.8308, 0.4988, 0.0129], ["C", 0.9983, 0.834, 0.0146], ["C", 0.9997, 0.3355, 0.0131], ["Si", 0.1663, 0.6666, 0.0545], ["Si", 0.333, 0.0003, 0.0545], ["Si", 0.1663, 0.1671, 0.0547], ["Si", 0.3335, 0.5002, 0.0546], ["Si", 0.5001, 0.8334, 0.0545], ["Si", 0.4991, 0.3329, 0.0547], ["Si", 0.6665, 0.6674, 0.0546], ["Si", 0.8325, 0.9997, 0.0547], ["Si", 0.6664, 0.166, 0.0545], ["Si", 0.833, 0.4996, 0.0545], ["Si", 0.9997, 0.8333, 0.0551], ["Si", 0.0, 0.3337, 0.0544], ["C", 0.1667, 0.5, 0.0683], ["C", 0.3333, 0.8333, 0.0683], ["C", 0.1667, 1.0, 0.0683], ["C", 0.3333, 0.3333, 0.0683], ["C", 0.5, 0.6667, 0.0683], ["C", 0.5, 0.1667, 0.0683], ["C", 0.6667, 0.5, 0.0683], ["C", 0.8333, 0.8333, 0.0683], ["C", 0.6667, 1.0, 0.0683], ["C", 0.8333, 0.3333, 0.0683], ["C", 0.0, 0.6667, 0.0683], ["C", 0.0, 0.1667, 0.0683], ["Si", 0.1667, 0.5, 0.1095], ["Si", 0.3333, 0.8333, 0.1095], ["Si", 0.1667, 1.0, 0.1095], ["Si", 0.3333, 0.3333, 0.1095], ["Si", 0.5, 0.6667, 0.1095], ["Si", 0.5, 0.1667, 0.1095], ["Si", 0.6667, 0.5, 0.1095], ["Si", 0.8333, 0.8333, 0.1095], ["Si", 0.6667, 1.0, 0.1095], ["Si", 0.8333, 0.3333, 0.1095], ["Si", 0.0, 0.6667, 0.1095], ["Si", 0.0, 0.1667, 0.1095], ["C", 0.1667, 0.6667, 0.1232], ["C", 0.3333, 0.0, 0.1232], ["C", 0.1667, 0.1667, 0.1232], ["C", 0.3333, 0.5, 0.1232], ["C", 0.5, 0.8333, 0.1232], ["C", 0.5, 0.3333, 0.1232], ["C", 0.6667, 0.6667, 0.1232], ["C", 0.8333, 0.0, 0.1232], ["C", 0.6667, 0.1667, 0.1232], ["C", 0.8333, 0.5, 0.1232], ["C", 0.0, 0.8333, 0.1232], ["C", 0.0, 0.3333, 0.1232], ["Si", 0.1667, 0.6667, 0.1642], ["Si", 0.3333, 0.0, 0.1642], ["Si", 0.1667, 0.1667, 0.1642], ["Si", 0.3333, 0.5, 0.1642], ["Si", 0.5, 0.8333, 0.1642], ["Si", 0.5, 0.3333, 0.1642], ["Si", 0.6667, 0.6667, 0.1642], ["Si", 0.8333, 0.0, 0.1642], ["Si", 0.6667, 0.1667, 0.1642], ["Si", 0.8333, 0.5, 0.1642], ["Si", 0.0, 0.8333, 0.1642], ["Si", 0.0, 0.3333, 0.1642], ["C", 1.0, 0.5, 0.1778], ["C", 0.1667, 0.8333, 0.1778], ["C", 0.0, 0.0, 0.1778], ["C", 0.1667, 0.3333, 0.1778], ["C", 0.3333, 0.6667, 0.1778], ["C", 0.3333, 0.1667, 0.1778], ["C", 0.5, 0.5, 0.1778], ["C", 0.6667, 0.8333, 0.1778], ["C", 0.5, 1.0, 0.1778], ["C", 0.6667, 0.3333, 0.1778], ["C", 0.8333, 0.6667, 0.1778], ["C", 0.8333, 0.1667, 0.1778], ["Si", 1.0, 0.5, 0.219], ["Si", 0.1667, 0.8333, 0.219], ["Si", 0.0, 0.0, 0.219], ["Si", 0.1667, 0.3333, 0.219], ["Si", 0.3333, 0.6667, 0.219], ["Si", 0.3333, 0.1667, 0.219], ["Si", 0.5, 0.5, 0.219], ["Si", 0.6667, 0.8333, 0.219], ["Si", 0.5, 1.0, 0.219], ["Si", 0.6667, 0.3333, 0.219], ["Si", 0.8333, 0.6667, 0.219], ["Si", 0.8333, 0.1667, 0.219], ["C", 0.1667, 0.6667, 0.2327], ["C", 0.3333, 0.0, 0.2327], ["C", 0.1667, 0.1667, 0.2327], ["C", 0.3333, 0.5, 0.2327], ["C", 0.5, 0.8333, 0.2327], ["C", 0.5, 0.3333, 0.2327], ["C", 0.6667, 0.6667, 0.2327], ["C", 0.8333, 0.0, 0.2327], ["C", 0.6667, 0.1667, 0.2327], ["C", 0.8333, 0.5, 0.2327], ["C", 0.0, 0.8333, 0.2327], ["C", 0.0, 0.3333, 0.2327], ["H", 0.1667, 0.6667, 0.2559], ["H", 0.3333, 0.0, 0.2559], ["H", 0.1667, 0.1667, 0.2559], ["H", 0.3333, 0.5, 0.2559], ["H", 0.5, 0.8333, 0.2559], ["H", 0.5, 0.3333, 0.2559], ["H", 0.6667, 0.6667, 0.2559], ["H", 0.8333, 0.0, 0.2559], ["H", 0.6667, 0.1667, 0.2559], ["H", 0.8333, 0.5, 0.2559], ["H", 0.0, 0.8333, 0.2559], ["H", 0.0, 0.3333, 0.2559], ["O", 0.8328, 0.163, 0.6317], ["Mg", 0.3396, 0.3402, 0.6564], ["O", 0.023, 0.3071, 0.7443], ["Lu", 0.4449, 0.3674, 0.7724], ["O", 0.4438, 0.927, 0.8592], ["O", 0.1149, 0.7537, 0.9104], ["Mg", 0.5108, 0.6578, 0.6581], ["Lu", 0.0917, 0.4744, 0.8325], ["O", 0.8835, 0.8199, 0.8016], ["Mg", 0.8292, 0.3241, 0.6565], ["Mg", 0.0372, 0.8567, 0.7248], ["O", 0.8351, 0.6731, 0.9651], ["Lu", 0.4382, 0.7296, 0.8673], ["Lu", 0.016, 0.1562, 0.7772], ["O", 0.3335, 0.6682, 0.9643], ["Mg", 0.2338, 0.7193, 0.771], ["O", 0.437, 0.334, 0.8483], ["Lu", 0.2497, 0.9043, 0.8777], ["Mg", 0.1488, 0.1696, 0.9433], ["Mg", 0.747, 0.6704, 0.7732], ["O", 0.3279, 0.1661, 0.6315], ["O", 0.1424, 0.6317, 0.6923], ["O", 0.4619, 0.1891, 0.7976], ["Lu", 0.6808, 0.5047, 0.9368], ["O", 0.6228, 0.9155, 0.8007], ["Lu", 0.3233, 0.0397, 0.7613], ["O", 0.4208, 0.1233, 0.9021], ["O", 0.174, 0.9821, 0.8445], ["O", 0.6686, 0.8256, 0.6321], ["Mg", 0.6933, 0.6148, 0.8762], ["O", 0.1676, 0.1788, 0.6794], ["Mg", 0.7559, 0.8239, 0.7117], ["O", 0.531, 0.4935, 0.905], ["Lu", 0.9962, 0.1472, 0.7121], ["O", 0.3148, 0.5582, 0.8376], ["O", 0.835, 0.6639, 0.6312], ["O", 0.6819, 0.6602, 0.6813], ["O", 0.0041, 0.8458, 0.6823], ["O", 0.8396, 0.1692, 0.9642], ["O", 0.6039, 0.5161, 0.8013], ["O", 0.6527, 0.2046, 0.8421], ["O", 0.2824, 0.8884, 0.7975], ["O", 0.5102, 0.5031, 0.9646], ["O", 0.6518, 0.3177, 0.9644], ["O", 0.9725, 0.2868, 0.8039], ["Mg", 0.8321, 0.3277, 0.9467], ["Mg", 0.2996, 0.1674, 0.8249], ["Lu", 0.6836, 0.5022, 0.7147], ["O", 0.1377, 0.0757, 0.7374], ["Mg", 0.9362, 0.3938, 0.7721], ["O", 0.6646, 0.1643, 0.6851], ["Mg", 0.6309, 0.3708, 0.8303], ["O", 0.8062, 0.9833, 0.7421], ["Lu", 0.0615, 0.7811, 0.8172], ["O", 0.9867, 0.312, 0.6814], ["O", 0.1144, 0.6841, 0.8528], ["O", 0.9989, 0.5045, 0.9627], ["O", 0.0071, 0.3795, 0.875], ["O", 0.3246, 0.0172, 0.6886], ["O", 0.1627, 0.8397, 0.6321], ["O", 0.4992, 0.0117, 0.7445], ["Lu", 0.0098, 0.6746, 0.6618], ["Mg", 0.4611, 0.137, 0.945], ["O", 0.7899, 0.5336, 0.8523], ["O", 0.1699, 0.3318, 0.6308], ["Mg", 0.6274, 0.1982, 0.7269], ["O", 0.1871, 0.8279, 0.7416], ["O", 0.4862, 0.9908, 0.964], ["O", 0.0005, 0.4955, 0.6321], ["O", 0.47, 0.2534, 0.7372], ["Lu", 0.9361, 0.5489, 0.8848], ["Mg", 0.3151, 0.1881, 0.707], ["Mg", 0.0043, 0.1634, 0.6518], ["O", 0.2374, 0.304, 0.9082], ["Mg", 0.5123, 0.8506, 0.9397], ["O", 0.8369, 0.7131, 0.7349], ["O", 0.3851, 0.7195, 0.7463], ["O", 0.5025, 0.4979, 0.6311], ["Mg", 0.957, 0.4357, 0.7108], ["O", 0.5484, 0.5556, 0.7435], ["O", 0.9838, 0.044, 0.9129], ["Lu", 0.9873, 0.8347, 0.9349], ["O", 0.6157, 0.7086, 0.8518], ["O", 0.3436, 0.659, 0.6323], ["Mg", 0.0474, 0.2311, 0.8913], ["O", 0.3818, 0.6902, 0.9104], ["O", 0.9949, 0.9993, 0.9658], ["Mg", 0.667, 0.4982, 0.6534], ["O", 0.6671, 0.8438, 0.963], ["Lu", 0.5125, 0.0236, 0.8164], ["Mg", 0.7293, 0.8368, 0.8204], ["Mg", 0.1617, 0.0018, 0.658], ["O", 0.2327, 0.2384, 0.7918], ["O", 0.152, 0.8322, 0.965], ["O", 0.8287, 0.4843, 0.6815], ["Mg", 0.5951, 0.9037, 0.7578], ["O", 0.6601, 0.003, 0.9113], ["O", 0.0555, 0.5849, 0.7929], ["Lu", 0.3398, 0.8357, 0.7098], ["O", 0.7982, 0.3867, 0.7401], ["O", 0.3513, 0.5008, 0.683], ["Mg", 0.4334, 0.6104, 0.7188], ["O", 0.671, 0.3328, 0.6312], ["O", 0.8479, 0.9907, 0.6806], ["Mg", 0.8148, 0.0098, 0.9383], ["O", 0.1802, 0.3447, 0.964], ["O", 0.3178, 0.1661, 0.9639], ["O", 0.8327, 0.6675, 0.9071], ["O", 0.7574, 0.361, 0.9105], ["O", 0.5122, 0.0031, 0.6316], ["O", 0.504, 0.3429, 0.6808], ["Lu", 0.6294, 0.151, 0.8863], ["Mg", 0.3986, 0.2982, 0.8893], ["Lu", 0.6594, 0.9839, 0.6632], ["O", 0.0005, 0.997, 0.6308], ["Lu", 0.3573, 0.501, 0.9338], ["O", 0.5237, 0.8059, 0.6918], ["Mg", 0.8419, 0.8299, 0.6552], ["Lu", 0.1803, 0.5007, 0.6615], ["Mg", 0.1734, 0.6821, 0.9449], ["Mg", 0.4707, 0.5174, 0.8318], ["Lu", 0.4927, 0.1585, 0.6594]]}, "definitions": "The barrier for holes is the channel's valence edge less the insulator's, and that for electrons is the insulator's conduction edge less the channel's. By our own rule, the glass's valence edge passes over one filled level for every 20 anions, which in oxides usually puts it 0.2 to 0.7 eV under the highest, and with nitrogen can put it further. Its conduction edge passes over up to as many empty levels that are spread over fewer than ten atoms.", "run_times": ["r²SCAN and HSE06 on the channel's crystal (8 atoms): 8 s on 16 vCPUs (Intel Xeon).", "melt, quench and vibrations of the glass with PET-MAD, 6 runs (110 atoms): 1,781 to 2,614 s each on 4 vCPUs (AMD EPYC).", "r²SCAN relaxation of the glass in the DFT code, 6 runs (110 atoms): 195 to 637 s each on 16 vCPUs (Intel Xeon).", "levels of the glass in the DFT code, once with HSE06 and twice with dielectric-dependent PBE0, 6 runs (110 atoms): 426 to 888 s each on 16 vCPUs (AMD EPYC, Intel Xeon).", "melt and quench of the insulator on the channel with PET-MAD, 10 runs (290 atoms): 672 to 1,357 s each on 16 vCPUs (AMD EPYC, Intel Xeon).", "r²SCAN relaxation of the stack in the DFT code, 10 runs (386 atoms): 282 to 606 s each on 16 vCPUs (Intel Xeon)."]}